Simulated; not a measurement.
{"formula": "La3CoGaS7", "space_group": "P6_3", "property": "surface energy and band edges", "of": {"face": "(0 0 0 1)", "terminations": ["CoS2.5 (out of CoS4), with Ga at 0.83 Å beneath it as cut", "1.5 S (out of CoS4), with 3 S at 1.35 Å, 3 La at 1.67 Å, Ga at 2.16 Å, CoS4 at 3.00 Å and 3 S at 4.39 Å beneath it as cut"]}, "method": {"name": "r²SCAN on a slab, with HSE06 for the band edges that are marked so", "program": "dft"}, "notes": ["The cut shares one plane's atoms unevenly between the two sides, and a face that ends in a whole plane can have very different values.", "The slab's two sides differ, so its energy and stress are their means, and any pair of numbers is in the order of the terminations.", "The slab is bare and stoichiometric. A learned potential (PET-OMat) chose its cut and starting positions, from which r²SCAN relaxed it, with its middle held.", "The remaining notes are on the crystal's structure and ground state.", "r²SCAN can choose the wrong magnetic order, or give one to a crystal that really has none."], "caution": "Some of these results are doubtful; see the notes after them.", "structure": {"cell": {"a": 10.185, "c": 6.088}, "sites": [["La", "6c", 0.143, 0.3736, 0], ["Co", "2a", 0, 0, 0.2938], ["Ga", "2b", "1/3", "2/3", 0.4202], ["S", "2b", "1/3", "2/3", 0.7873], ["S", "6c", 0.0882, 0.2261, 0.553], ["S", "6c", 0.098, 0.5788, 0.2744]], "relaxed_in": "r²SCAN", "starting_structure": "a measured one from the Crystallography Open Database", "slab": {"atoms": 144, "thickness_A": 18.3, "surface_cell": {"a": 10.18, "b": 17.64, "gamma": 89.9}}}, "values": {"mean_surface_energy_J_per_m2": null, "ionisation_energy_eV": null, "electron_affinity_eV": null}, "ground_state": {"method": "r²SCAN", "program": "dft", "energy_above_hull_meV_per_atom": 3, "magnetic_order": "antiferromagnetic", "kind_of_order_is_decided_in_this_method": false}, "notes_on_the_results": {"notes": ["The slab, or the cell that it's set against, may not have kept the crystal's state of spins and orbitals, since the slab has under a quarter of that cell's gap. So its figures are unreliable, and none is given as a value.", "The cut breaks 11.7 La–S (2.89 to 3.63 Å), 3.3 Co–S (2.48 to 2.50 Å) and 2.8 Ga–S (2.23 to 2.28 Å) bonds per nm², for the two new faces together.", "The remaining notes are on the crystal's structure and ground state.", "The magnetic order is undecided, since the states that were compared may fill their orbitals differently.", "In its magnetic order, a distortion shifts atoms by up to 0.04 Å, which is averaged out in the structure that is given.", "Without a U, the gap in r²SCAN of a compound with moments on an open d shell can be several times too narrow."], "on_the_method": {"known_error": "None applies, since it gives no value."}}, "run_times": {"this_property": ["The learned potential PET-OMat, first guess at the structure, which DFT may not use (48 atoms): 9 s on 4 vCPUs (AMD EPYC).", "The learned potential PET-OMat, screening and relaxations of candidate slabs, 5 runs: from 1.8 min (at most 96 atoms, 1 face) to 8.2 min (at most 200 atoms, 7 faces) on 16 vCPUs (AMD EPYC), summing to 20 min.", "r²SCAN relaxation in a fixed cell, 8 runs (spin-polarised, cell with vacuum): from 1.8 min (48 atoms, 6 k-points, 6 steps) to 11 min (96 atoms, 12 k-points, 4 steps) on 16 vCPUs (Intel Xeon), summing to 60 min.", "r²SCAN relaxation in a fixed cell, 3 runs (144 atoms, spin-polarised, cell with vacuum): from 8.7 min (6 k-points, 7 steps) to 53 min (6 k-points, 18 steps) on 32 vCPUs (Intel Xeon), summing to 94 min.", "r²SCAN single point, 22 runs (spin-polarised): from 47 s (48 atoms, 16 k-points) to 23 min (144 atoms, 6 k-points, cell with vacuum) on 16 vCPUs (Intel Xeon), summing to 2.8 h.", "r²SCAN single point, 3 runs (144 atoms, spin-polarised, cell with vacuum): from 11 min (10 k-points) to 40 min (24 k-points) on 32 vCPUs (Intel Xeon), summing to 73 min.", "r²SCAN single point with band energies, 5 runs (spin-polarised): from 46 s (48 atoms, 6 k-points, bands at 1 k-point) to 40 min (144 atoms, 6 k-points, bands at 14 k-points, cell with vacuum) on 16 vCPUs (Intel Xeon), summing to 1.9 h.", "r²SCAN single point with band energies (144 atoms, 10 k-points, bands at 17 k-points, spin-polarised, cell with vacuum): 20 min on 32 vCPUs (Intel Xeon).", "HSE06 single point with band energies (48 atoms, 6 k-points, bands at 4 k-points, spin-polarised): 4.0 min on 32 vCPUs (AMD EPYC).", "HSE06 single point, 2 runs (48 atoms, 6 k-points, spin-polarised, cell with vacuum): 20 to 28 min each on 16 vCPUs (Intel Xeon).", "HSE06 single point, 3 runs (96 atoms, spin-polarised, cell with vacuum): from 10 min (2 k-points) to 17 min (3 k-points) on 32 vCPUs (Intel Xeon), summing to 42 min.", "Together these used 234 vCPU-hours.", "These runs were for 6 cuts of its faces together."]}}